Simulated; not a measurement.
{"title": "Selective deposition: MoCl₅ [molybdenum pentachloride] on a layer of the inhibitor SiMe₂(NMe₂)₂ [bis(dimethylamino)dimethylsilane] on amorphous TiO₂ with 4.1 OH per nm²", "layer": {"each_molecule_binds_by": "SiMe₂(NMe₂)₂ + H* → SiC₄H₁₂N* + C₂H₇N", "molecules_in_the_full_cell": 3, "molecules_per_nm2": 2.0, "note": "The layer is taken as given here, whether or not it would form and last at a process's temperature."}, "notation": "A star marks what is bound to the surface, and an inhibitor's group is written as its formula in square brackets.", "series": [{"series": "Selective deposition: MoCl₅ [molybdenum pentachloride] on a layer of SiMe₂(NMe₂)₂ [bis(dimethylamino)dimethylsilane] on each surface", "what_changes": "the surface"}, {"series": "Selective deposition: each precursor on a layer of SiMe₂(NMe₂)₂ [bis(dimethylamino)dimethylsilane] on amorphous TiO₂ with 4.1 OH per nm²", "what_changes": "the precursor"}, {"series": "Selective deposition: MoCl₅ [molybdenum pentachloride] on a layer of each inhibitor on amorphous TiO₂ with 4.1 OH per nm²", "what_changes": "the inhibitor"}], "method": {"slab": "The slab is a free film of fixed area, which a learned potential quenched from the melt and r²SCAN+rVV10 relaxed. Its lower part is held, and its back is bare. r²SCAN+rVV10 chose the places of three split water molecules on top, and found none of the potential's annealed forms lower. Learned potentials proposed the layer's packing. For this record DFT relaxed all but the 47 held atoms of the slab's 168 (Ti₃₆Si₃C₁₂H₃₉N₃O₇₅), in a periodic cell of 13.00 by 13.00 Å at 120° (1.46 nm²) that is 30 Å high. Those atoms and that height are the full layer's.", "dft": "Plane-wave PAW DFT, with a cutoff of 540 eV (around which the plane waves fade out), the Γ point alone, Gaussian smearing of 0.01 eV and a dipole correction. Each gas is one molecule in a box, at the same cutoff. Structures were converged on r²SCAN+rVV10's own forces, to 0.05 eV/Å, or at worst 0.1, unless a doubt says otherwise, by our optimiser, in which a learned potential only chooses the next point. Each energy is then a single point with a search for lower electronic states, magnetic ones included. The values in HSE06-D3(BJ), optB88-vdW and rev-vdW-DF2 are such single points on r²SCAN+rVV10's structures, and not those methods' own minima or saddles.", "search": "The structures were proposed by the potential PET-MAD (PET-MAD-S 1.6, learned from r²SCAN without spin), with D3(BJ) added. For binding, the whole precursor was dropped on the layer from up to 32 starts, and the lowest were briefly annealed with the layer. A reaction's own start counts as bound too, unless the potential's way in to it has a hump that would hinder it. A lower start behind such a hump is noted, or listed as a reaction if it binds by over 1.8 eV. Each search's energies count from the lowest, in DFT, of a few forms of the layer alone, among them any lower one that it had itself made. These reactions were searched, unless a note says otherwise: the sort that is fastest on the clean face and up to two others, at the roomiest places that the layer leaves, and the likeliest of a few sorts of attack on the inhibitor. For each, the precursor was lowered into the layer from up to 32 starts, held with its bonds half made, and annealed. The lowest structures were climbed to saddles, or scanned along those bonds. Where the top was low, the precursor was also drawn back out by stages, to look for a higher point on its way in. DFT then converged the best path's top and its products, but didn't follow the path between them. A saddle has a negative curvature in DFT along the reacting bonds, and may have soft unstable motions besides. Where none was reached, the top is a structure that springs held, without the springs' energy, which can lie above or below the true saddle. Where the way in has a top too, the values are for the one whose free energy at 500 K is estimated to be higher, and each rate takes whichever is higher by its own method and temperature. A second learned potential also annealed some of the best structures, and its structure is used where DFT found that clearly lower. A lower pose or path, or another reaction altogether, may exist.", "states": "All of these are r²SCAN+rVV10's, unless a key names another method. An atom's number is its place in the cell, and a bonded neighbour is any atom within about 1.3 times the sum of the covalent radii, which at a saddle can be a mere contact. Energies count from the surface before the step, with any arriving gas far away. Atoms' moments are Hirshfeld's. A slab's gap and edges are those of the whole thin slab at its k-points, surface states and underside included, so they aren't the material's own. The dipole is the whole cell's, and is positive where its positive end is on top. The room above a site is the mean distance to the inhibitors' nearest heavy atom from points 1.5, 3 and 4.5 Å above it, each counted up to 6 Å. Positions are those of the precursor and the atoms that hold it, with the vacuum along +z.", "rates": "Rates are by transition-state theory, from each named method's energies on r²SCAN+rVV10's structures, with a value for each temperature. The spread is the range of the methods' logarithms. rev-vdW-DF2 and optB88-vdW are close kin, so their agreement shows little. Gases are ideal, with their translation, rigid rotation, symmetry number and spin. Calculated vibrations are r²SCAN+rVV10's harmonic ones, of the whole molecule and of the surface's light atoms that it engages. A small imaginary one counts as real, and any under 50 cm⁻¹ is raised to that. Vibrations from the clean face are r²SCAN+rVV10's harmonic ones for the same sort of state without the inhibitor, so they leave out any entropy that crowding takes. Estimated vibrations come from a rule of ours, which turns a gas's rigid motions into soft vibrations and is fitted to calculated ones, so their prefactors are only typical ones. On 919 calculated states, most of them outside that fit, it misses the free energy's thermal part by 12% on average (about 13-fold in a rate at 280 °C), and by far more with bulky ligands, so it's shifted to match a like calculated state where there is one. Every site is taken to cover 0.2 nm², to match the calculated one, to ignore its neighbours and to trap each molecule that strikes it while it's empty. Desorption follows from that by detailed balance. “At once” marks a constant over kT/h, about 10¹³ s⁻¹, where this theory fails and no spread is given. A reaction's rate is how fast an unreacted site is converted for good, if that were its only reaction. A product can fall back until its by-product leaves, or until a further step uses it up, which is assumed to take a second. Only the time that a site spends unreacted is counted, so a rate can exceed that step's. The rate includes the wait for a molecule, so it can't exceed the collisions, and methods that all reach that limit may still differ on the barrier. Tunnelling, other conformers and a weakly bound molecule's free gliding are left out, so the spread isn't the whole error. These are single steps on an ideal face, and not rates of growth."}, "known_errors": ["This method's transition states missed our check against measurements: r²SCAN+rVV10 put 18 of 19, mostly of small molecules on silicon and metals, lower against the gas than experiments do, and was off by 0.38 eV on average (76% of their mean size, or 3.7 decades in a rate at 250 °C), and rev-vdW-DF2 by 0.30 eV (59%). A second check judged r²SCAN+rVV10's mean errors by pass marks that we fixed beforehand. Its measurements are mostly of small molecules, and its desorptions mostly of weakly bound ones, near 200 K. The 55 free-energy barriers to desorption from metals were 22% off, mostly too high, which passes, but is no better than guessing one value for all (rev-vdW-DF2 was 30% off, mostly too low, and misses). Without Au and Ag r²SCAN+rVV10's error is 32%, which would miss. The 31 on bare oxides and graphite were 18% off, which passes (rev-vdW-DF2 was 29% off, and misses). The 20 prefactors of desorption were 1.5 decades off, mostly too high, which only just passes, but is no better than guessing one value for all. The 16 free-energy barriers to a first reaction on metals were 26% off, mostly too low, which misses (rev-vdW-DF2 was 26% off, mostly too low, and misses). The 14 free-energy barriers to a layer's decomposition on metals were 51% off, mostly too high, which misses, and is no better than guessing one value for all (rev-vdW-DF2 was 50% off, and misses). The worst was four times too high, in a perfect layer that left its fragments no free site, and 3 more layers gave no value. The 10 chances that a precursor reacts at a collision were 4.2 decades off, too high in 8, which misses, and is no better than guessing one value for all (rev-vdW-DF2 was 4.0 decades off, too high in 8, and misses). About half of those references are our estimates from the dose that saturates a face, whereas the calculation is for its best site. The 12 chances that H₂ or CH₄ reacts at a collision with a metal were 1.6 decades off, too high in 12, which passes (rev-vdW-DF2 was 1.0 decades off, too high in 10, and passes). The 43 full layers' densities were 27% off, which misses. On metals the outcome was right for 42 of 43 molecules that react on heating, and 18 of 27 that leave whole, which misses. Another 5 of its slowest cases hadn't ended. No rate was checked for a precursor of Mo, Ru or Hf, on a native oxide, or for any precursor on a layer.", "The layer is one packing in a small periodic cell, on an ideal slab, and a missing molecule repeats in every cell. A real layer has a range of gaps, and boundaries and dirt, and can spread aside to make room. A co-reactant can also change it, as by hydrolysing a silane's remaining ligands. So these numbers don't say whether a real film grows. No barrier in a layer has been checked against a measurement.", "Forty cases on layers were searched again, from another seed and with twice the effort. In r²SCAN+rVV10, 76 bound states moved by 0.06 eV on average (5% of the binding), and three were lower by 0.2 to 0.9 eV. 126 reactions' tops moved by 0.15 eV (13% of their mean distance from the gas's level): 12 were lower by 0.2 to 1.3 eV, and 14 higher by 0.2 to 1.0. So the fastest rate at 250 °C moved over a hundredfold on 17 of 75 faces. Both searches share their potentials and their rules for sites, and can miss the same path.", "Outside the rates, energies are electronic ones, extrapolated to no smearing, with no zero-point, thermal or entropy terms and no spin–orbit coupling. They hold for this slab and coverage, and the slab's size wasn't varied for this case.", "These are calculated steps on ideal slabs, and no forecast of whether or where a film grows, even where the methods agree. A rule that we built on such steps called 22 of 50 published cases of selective deposition rightly (44%), where always saying “no selectivity” gets 25."], "on_the_full_layer": {"the_layer_alone": {"room_above_the_roomiest_site_Å": 3.5, "gap_eV": {"r²SCAN+rVV10": 1.34, "HSE06-D3(BJ)": 2.43}, "band_edges_from_the_vacuum_eV": {"r²SCAN+rVV10": {"highest_filled": -5.0, "lowest_empty": -3.66}, "HSE06-D3(BJ)": {"highest_filled": -5.66, "lowest_empty": -3.23}}, "dipole_e_Å": 1.05}, "binding": {"doubts": ["Some of these results are doubtful; see the notes after them."], "value": {"quantity": "adsorption energy of the whole precursor, which is negative where it binds", "eV": {"r²SCAN+rVV10": -0.91, "HSE06-D3(BJ)": -0.88, "optB88-vdW": -1.03, "rev-vdW-DF2": -0.74}, "agreement": "The slab's 4 methods with dispersion agree on the sign, and span 0.29 eV, or 32% of r²SCAN+rVV10's value."}, "held_by": "the charge that it has traded with the surface, with no bond or hydrogen bond, going by distances", "shortest_distances_Å": {"its Cl to the face's Ti": 3.34}, "height_of_its_Mo_above_the_undisturbed_layer's_highest_heavy_atom_Å": 0.0, "bader_charge_of_the_bound_molecule_e": -0.46, "notes": ["HSE06-D3(BJ)'s values are less sure, since the program warned of the bound precursor (gap may close)."], "notes_on_the_results": {"doubts": ["The bound precursor is partly or wholly an ion, with no bond to the face or the layer. Such ions repel, so this binding holds only for about one to a cell, and doesn't show that they would fill the sites."]}}, "reactions": [{"sort": "exchange of its Cl with the face's O–H", "equation": "O–H* + MoCl₅ → O–MoCl₄* + HCl", "outcome": "DFT converged a saddle, which in the learned potential leads from the whole precursor to the products. On the way in between the inhibitors, the potential found no hump that lay above both its own top of the reaction and a level 1.1 eV under the gas.", "values": [{"quantity": "energy of the saddle, from the layer and the gas apart", "eV": {"r²SCAN+rVV10": -0.3, "HSE06-D3(BJ)": -0.25, "optB88-vdW": -0.33, "rev-vdW-DF2": -0.06}, "agreement": "The slab's 4 methods with dispersion agree on the sign, and span 0.27 eV, or 90% of r²SCAN+rVV10's value."}, {"quantity": "barrier, from the bound precursor to the saddle", "eV": {"r²SCAN+rVV10": 0.61, "HSE06-D3(BJ)": 0.62, "optB88-vdW": 0.69, "rev-vdW-DF2": 0.68}, "agreement": "The slab's 4 methods with dispersion span 0.08 eV, or 13% of r²SCAN+rVV10's value."}, {"quantity": "that top less the same reaction's on the clean face, each from its own reactants apart, in its own cell and at its own best site, which needn't be the same one", "eV": {"r²SCAN+rVV10": 0.68, "HSE06-D3(BJ)": 0.86, "optB88-vdW": 0.57, "rev-vdW-DF2": 0.65}, "agreement": "The slab's 4 methods with dispersion agree on the sign, and span 0.29 eV, or 43% of r²SCAN+rVV10's value."}, {"quantity": "reaction energy with all the products on the surface, from the layer and the gas apart", "eV": {"r²SCAN+rVV10": -0.9, "HSE06-D3(BJ)": -1.22, "optB88-vdW": -0.96, "rev-vdW-DF2": -0.68}, "agreement": "The slab's 4 methods with dispersion agree on the sign, and span 0.54 eV, or 60% of r²SCAN+rVV10's value."}, {"quantity": "reaction energy with its last product in the gas, from the layer and the gas apart", "eV": {"r²SCAN+rVV10": -0.58, "HSE06-D3(BJ)": -0.87, "optB88-vdW": -0.59, "rev-vdW-DF2": -0.39}, "agreement": "The slab's 4 methods with dispersion agree on the sign, and span 0.48 eV, or 83% of r²SCAN+rVV10's value."}], "notes": ["HSE06-D3(BJ)'s values are less sure, since the program warned of the reaction's top (gap may close)."], "states": [{"state": "the reaction's top", "energy_eV": -0.3, "lengths_Å": {"H111–Cl171": 1.46, "Mo169–O110": 1.89, "O110–H111": 1.3, "Mo169–Cl171": 2.88}, "height_of_its_Mo_above_the_undisturbed_layer's_highest_heavy_atom_Å": -1.2, "other_changes_among_the_surface's_own_bonds": "Ti67–O92 formed, and Ti28–O110 parted", "bonded_neighbours_Å": {"O110": "Mo169 1.89, Ti49 1.96", "H111": "Cl171 1.46", "Mo169": "O110 1.89, Cl173 2.25, Cl172 2.27, Cl170 2.29, Cl174 2.54, Cl171 2.88", "Cl171": "H111 1.46, Mo169 2.88"}, "bader_charges_e": {"O110": -1.11, "H111": 0.5, "Mo169": 2.1, "Cl171": -0.54}, "moments_muB": {"cell": 1.0, "Mo169": 1.2, "N161": -0.26}, "gap_eV": {"r²SCAN+rVV10": 0.03, "HSE06-D3(BJ)": 0.26}, "dipole_e_Å": 0.75}, {"state": "the products on the surface", "energy_eV": -0.9, "lengths_Å": {"H111–Cl171": 1.3, "Mo169–O110": 1.71, "O110–H111": 3.19, "Mo169–Cl171": 4.03}, "height_of_its_Mo_above_the_undisturbed_layer's_highest_heavy_atom_Å": -1.3, "other_changes_among_the_surface's_own_bonds": "Ti67–O92 formed, and Ti28–O110 parted", "bonded_neighbours_Å": {"O110": "Mo169 1.71, Ti49 2.13", "H111": "Cl171 1.30", "Mo169": "O110 1.71, Cl173 2.26, Cl172 2.27, Cl170 2.32, Cl174 2.44", "Cl171": "H111 1.30"}, "bader_charges_e": {"O110": -0.92, "H111": 0.33, "Mo169": 2.21, "Cl171": -0.36}, "moments_muB": {"cell": 1.0, "Mo169": 0.79}, "gap_eV": {"r²SCAN+rVV10": 0.29, "HSE06-D3(BJ)": 1.25}, "dipole_e_Å": 0.52}, {"state": "the surface without what leaves", "energy_eV": -0.58, "lengths_Å": {"Mo169–O110": 1.72}, "height_of_its_Mo_above_the_undisturbed_layer's_highest_heavy_atom_Å": -1.3, "other_changes_among_the_surface's_own_bonds": "Ti67–O92 formed, and Ti28–O110 parted", "bonded_neighbours_Å": {"O110": "Mo169 1.72, Ti49 2.11", "Mo169": "O110 1.72, Cl173 2.27, Cl172 2.28, Cl170 2.29, Cl174 2.47"}, "bader_charges_e": {"O110": -0.93, "Mo169": 2.21}, "moments_muB": {"cell": 1.0, "Mo169": 0.79}, "gap_eV": {"r²SCAN+rVV10": 0.34, "HSE06-D3(BJ)": 1.31}, "dipole_e_Å": 0.58}], "positions_Å": {"the reaction's top": "Ti28 9.38 -1.38 15.67; Ti49 8.95 2.18 15.92; O110 9.34 1.88 17.82; H111 10.34 2.24 18.56; Mo169 8.44 1.10 19.28; Cl170 7.58 2.89 20.42; Cl171 10.99 2.28 19.87; Cl172 8.82 -0.12 21.16; Cl173 6.40 0.55 18.49; Cl174 9.30 -1.00 18.14"}}, {"sort": "scission of its Mo–Cl bond", "equation": "MoCl₅ → MoCl₄* + Cl*"}, {"sort": "an attack across the Si–O bond that anchors the inhibitor", "equation": "O–[C₄H₁₂NSi]* + MoCl₅ → O–MoCl₄* + [C₄H₁₂NSi]Cl*"}], "rates": {"celsius": [250, 400, 550], "gas_pressure_Pa": 10, "log10_collisions_with_a_site_per_second": [4.1, 4.1, 4.0], "the_whole_molecule": {"vibrations": "estimated", "entropy_of_adsorption_J_per_mol_K_at_400_C_and_1_bar": -166, "desorption": {"log10_prefactor_per_second_at_400_C": 16.5, "arrhenius_activation_energy_eV_at_400_C": {"r²SCAN+rVV10": 0.77, "rev-vdW-DF2": 0.6, "optB88-vdW": 0.88, "HSE06-D3(BJ)": 0.73}, "log10_rate_constant_per_second": {"r²SCAN+rVV10": [9.1, 10.8, 11.8], "rev-vdW-DF2": [10.8, 12.1, 12.9], "optB88-vdW": [8.0, 9.9, 11.1], "HSE06-D3(BJ)": [9.5, 11.1, 12.1], "spread": [2.8, 2.2, 1.8]}}, "log10_share_of_sites_taken_if_it_did_not_react": {"r²SCAN+rVV10": [-5.0, -6.7, -7.8], "rev-vdW-DF2": [-6.6, -8.0, -8.8], "optB88-vdW": [-3.9, -5.9, -7.1], "HSE06-D3(BJ)": [-5.3, -7.0, -8.0], "spread": [2.7, 2.1, 1.7]}}, "reactions": [{"equation": "O–H* + MoCl₅ → O–MoCl₄* + HCl", "vibrations": "calculated and estimated", "over_its_transition_state_from_the_bound_molecule": {"log10_prefactor_per_second_at_400_C": 12.6, "arrhenius_activation_energy_eV_at_400_C": {"r²SCAN+rVV10": 0.46, "rev-vdW-DF2": 0.54, "optB88-vdW": 0.55, "HSE06-D3(BJ)": 0.48}, "log10_rate_constant_per_second": {"r²SCAN+rVV10": [8.1, 9.1, 9.7], "rev-vdW-DF2": [7.4, 8.5, 9.3], "optB88-vdW": [7.3, 8.4, 9.2], "HSE06-D3(BJ)": [8.0, 9.0, 9.6], "spread": [0.8, 0.7, 0.5]}}, "log10_reverse_rate_constant_per_second": {"r²SCAN+rVV10": [9.3, 10.5, 11.2], "rev-vdW-DF2": [9.0, 10.3, 11.1], "optB88-vdW": [9.0, 10.2, 11.0], "HSE06-D3(BJ)": [5.8, 7.7, 9.0], "spread": [3.5, 2.8, 2.2]}, "desorption_of_its_by_product": "at once", "log10_chance_that_a_colliding_molecule_reacts_before_it_leaves": {"r²SCAN+rVV10": [-1.1, -1.7, -2.1], "rev-vdW-DF2": [-3.4, -3.5, -3.6], "optB88-vdW": [-0.8, -1.5, -1.9], "HSE06-D3(BJ)": [-1.5, -2.1, -2.4], "spread": [2.6, 2.0, 1.7]}, "log10_rate_per_site_per_second_if_it_were_the_only_reaction": {"r²SCAN+rVV10": [3.1, 2.4, 1.9], "rev-vdW-DF2": [0.8, 0.5, 0.4], "optB88-vdW": [3.3, 2.6, 2.1], "HSE06-D3(BJ)": [2.6, 2.0, 1.6], "spread": [2.5, 2.1, 1.7]}}, {"equation": "MoCl₅ → MoCl₄* + Cl*"}, {"equation": "O–[C₄H₁₂NSi]* + MoCl₅ → O–MoCl₄* + [C₄H₁₂NSi]Cl*, where the inhibitor's group is in square brackets", "note": "By r²SCAN+rVV10 at 250 °C its product mostly falls back, so its rate rests on the assumed further step, and would be higher if that is quicker.", "vibrations": "estimated", "over_its_transition_state_from_the_bound_molecule": {"log10_prefactor_per_second_at_400_C": 12.6, "log10_rate_constant_per_second": {"r²SCAN+rVV10": [3.9, 5.9, 7.1], "rev-vdW-DF2": [3.3, 5.4, 6.7], "optB88-vdW": [3.0, 5.1, 6.5], "HSE06-D3(BJ)": [5.5, 7.1, 8.1], "spread": [2.5, 2.0, 1.6]}}, "log10_rate_per_site_per_second_if_it_were_the_only_reaction": {"r²SCAN+rVV10": [-5.7, -7.6, -8.8], "rev-vdW-DF2": [-8.7, -9.9, -10.6], "optB88-vdW": [-5.8, -7.6, -8.8], "HSE06-D3(BJ)": [-3.7, -6.0, -7.5], "spread": [5.0, 3.9, 3.1]}}]}}, "on_the_layer_with_one_molecule_missing": {"doubts": ["Some of these results are doubtful; see the notes after them."], "the_layer_alone": {"room_above_the_roomiest_site_Å": 5.4, "gap_eV": {"r²SCAN+rVV10": 1.35, "HSE06-D3(BJ)": 2.41}, "band_edges_from_the_vacuum_eV": {"r²SCAN+rVV10": {"highest_filled": -5.18, "lowest_empty": -3.83}, "HSE06-D3(BJ)": {"highest_filled": -5.81, "lowest_empty": -3.39}}, "dipole_e_Å": 0.92}, "binding": {"value": {"quantity": "adsorption energy of the whole precursor, which is negative where it binds", "eV": {"r²SCAN+rVV10": -1.54, "HSE06-D3(BJ)": -1.65, "optB88-vdW": -1.55, "rev-vdW-DF2": -1.27}, "agreement": "The slab's 4 methods with dispersion agree on the sign, and span 0.38 eV, or 25% of r²SCAN+rVV10's value."}, "held_by": "bonding of its Mo to the face's O, bonding of its Cl to the face's Ti and hydrogen bonding of its Cl to the face's H", "shortest_distances_Å": {"its Cl to the face's H": 2.31, "its Cl to the face's Ti": 2.51, "its Mo to the face's O": 1.93}, "height_of_its_Mo_above_the_undisturbed_layer's_highest_heavy_atom_Å": -0.7, "bader_charge_of_the_bound_molecule_e": -0.24, "notes": ["HSE06-D3(BJ)'s values are less sure, since the program warned of the bound precursor (dispersion reference change)."]}, "reactions": [{"sort": "exchange of its Cl with the face's O–H", "equation": "O–H* + MoCl₅ → O–MoCl₄* + HCl", "outcome": "DFT converged a saddle, which in the learned potential leads from the whole precursor to the products. On the way in between the inhibitors, the potential found no hump that lay above both its own top of the reaction and a level 1.1 eV under the gas.", "values": [{"quantity": "energy of the saddle, from the layer and the gas apart", "eV": {"r²SCAN+rVV10": -0.48, "HSE06-D3(BJ)": -0.61, "optB88-vdW": -0.59, "rev-vdW-DF2": -0.36}, "agreement": "The slab's 4 methods with dispersion agree on the sign, and span 0.25 eV, or 52% of r²SCAN+rVV10's value."}, {"quantity": "barrier, from the bound precursor to the saddle", "eV": {"r²SCAN+rVV10": 1.06, "HSE06-D3(BJ)": 1.04, "optB88-vdW": 0.97, "rev-vdW-DF2": 0.9}, "agreement": "The slab's 4 methods with dispersion span 0.16 eV, or 15% of r²SCAN+rVV10's value."}, {"quantity": "that top less the same reaction's on the clean face, each from its own reactants apart, in its own cell and at its own best site, which needn't be the same one", "eV": {"r²SCAN+rVV10": 0.5, "HSE06-D3(BJ)": 0.51, "optB88-vdW": 0.31, "rev-vdW-DF2": 0.35}, "agreement": "The slab's 4 methods with dispersion agree on the sign, and span 0.20 eV, or 40% of r²SCAN+rVV10's value."}, {"quantity": "reaction energy with all the products on the surface, from the layer and the gas apart", "eV": {"r²SCAN+rVV10": -1.37, "HSE06-D3(BJ)": -1.63, "optB88-vdW": -1.46, "rev-vdW-DF2": -1.18}, "agreement": "The slab's 4 methods with dispersion agree on the sign, and span 0.45 eV, or 33% of r²SCAN+rVV10's value."}, {"quantity": "reaction energy with its last product in the gas, from the layer and the gas apart", "eV": {"r²SCAN+rVV10": -0.92, "HSE06-D3(BJ)": -1.22, "optB88-vdW": -1.0, "rev-vdW-DF2": -0.82}, "agreement": "The slab's 4 methods with dispersion agree on the sign, and span 0.40 eV, or 43% of r²SCAN+rVV10's value."}], "states": [{"state": "the reaction's top", "energy_eV": -0.48, "lengths_Å": {"H110–Cl154": 1.52, "Mo152–O109": 1.92, "O109–H110": 1.25, "Mo152–Cl154": 2.68}, "height_of_its_Mo_above_the_undisturbed_layer's_highest_heavy_atom_Å": 0.2, "bonded_neighbours_Å": {"O109": "H110 1.25, Mo152 1.92, Ti67 1.95", "H110": "O109 1.25, Cl154 1.52", "Mo152": "O109 1.92, Cl156 2.25, Cl155 2.25, Cl157 2.33, Cl153 2.33, Cl154 2.68", "Cl154": "H110 1.52, Mo152 2.68"}, "bader_charges_e": {"O109": -1.13, "H110": 0.52, "Mo152": 2.21, "Cl154": -0.52}, "moments_muB": {"cell": 1.0, "Mo152": 0.8}, "gap_eV": {"r²SCAN+rVV10": 0.22, "HSE06-D3(BJ)": 1.08}, "dipole_e_Å": 0.37}, {"state": "the products on the surface", "energy_eV": -1.37, "lengths_Å": {"H110–Cl154": 1.32, "Mo152–O109": 1.73, "O109–H110": 3.96, "Mo152–Cl154": 5.01}, "height_of_its_Mo_above_the_undisturbed_layer's_highest_heavy_atom_Å": 0.0, "other_changes_among_the_surface's_own_bonds": "Ti67–O92 formed", "bonded_neighbours_Å": {"O109": "Mo152 1.73, Ti67 1.99", "H110": "Cl154 1.32", "Mo152": "O109 1.73, Cl157 2.27, Cl153 2.29, Cl155 2.31, Cl156 2.39", "Cl154": "H110 1.32"}, "bader_charges_e": {"O109": -0.97, "H110": 0.37, "Mo152": 2.23, "Cl154": -0.39}, "moments_muB": {"cell": 1.0, "Mo152": 0.79}, "gap_eV": {"r²SCAN+rVV10": 0.73, "HSE06-D3(BJ)": 1.68}, "dipole_e_Å": 0.34}, {"state": "the surface without what leaves", "energy_eV": -0.92, "lengths_Å": {"Mo152–O109": 1.75}, "height_of_its_Mo_above_the_undisturbed_layer's_highest_heavy_atom_Å": -0.1, "bonded_neighbours_Å": {"O109": "Mo152 1.75, Ti67 1.94", "Mo152": "O109 1.75, Cl156 2.28, Cl155 2.28, Cl157 2.33, Cl153 2.33"}, "bader_charges_e": {"O109": -1.0, "Mo152": 2.23}, "moments_muB": {"cell": 1.0, "Mo152": 0.79}, "gap_eV": {"r²SCAN+rVV10": 0.89, "HSE06-D3(BJ)": 1.82}, "dipole_e_Å": 0.22}], "positions_Å": {"the reaction's top": "Ti67 5.03 7.46 16.13; O109 4.90 6.43 17.77; H110 4.63 5.21 17.67; Mo152 5.67 6.06 19.50; Cl153 3.59 6.36 20.51; Cl154 4.65 3.85 18.36; Cl155 6.33 8.05 20.32; Cl156 6.27 4.59 21.09; Cl157 7.74 5.82 18.45"}}, {"sort": "scission of its Mo–Cl bond", "equation": "MoCl₅ → MoCl₄* + Cl*"}, {"sort": "an attack across the Si–O bond that anchors the inhibitor", "equation": "O–[C₄H₁₂NSi]* + MoCl₅ → O–MoCl₄* + [C₄H₁₂NSi]Cl*", "outcome": "DFT converged a saddle. On the way in between the inhibitors, the potential found no hump that lay above both its own top of the reaction and a level 1.1 eV under the gas.", "doubts": ["Some of these results are doubtful; see the notes after them."], "values": [{"quantity": "energy of the saddle, from the layer and the gas apart", "eV": {"r²SCAN+rVV10": 0.13, "HSE06-D3(BJ)": -0.14, "optB88-vdW": 0.09, "rev-vdW-DF2": 0.33}, "agreement": "The slab's 4 methods with dispersion disagree on the sign, and span 0.47 eV, or 362% of r²SCAN+rVV10's value."}, {"quantity": "barrier, from the bound precursor to the saddle", "eV": {"r²SCAN+rVV10": 1.67, "HSE06-D3(BJ)": 1.5, "optB88-vdW": 1.64, "rev-vdW-DF2": 1.6}, "agreement": "The slab's 4 methods with dispersion span 0.17 eV, or 10% of r²SCAN+rVV10's value."}, {"quantity": "reaction energy with all the products on the surface, from the layer and the gas apart", "eV": {"r²SCAN+rVV10": -0.9, "HSE06-D3(BJ)": -1.21, "optB88-vdW": -0.95, "rev-vdW-DF2": -0.66}, "agreement": "The slab's 4 methods with dispersion agree on the sign, and span 0.55 eV, or 61% of r²SCAN+rVV10's value."}], "states": [{"state": "the reaction's top", "energy_eV": 0.13, "lengths_Å": {"Si134–Cl153": 2.38, "Mo152–O114": 1.88, "Si134–O114": 1.88, "Mo152–Cl153": 2.48}, "height_of_its_Mo_above_the_undisturbed_layer's_highest_heavy_atom_Å": -0.7, "other_changes_among_the_surface's_own_bonds": "Ti67–N126 parted", "bonded_neighbours_Å": {"O114": "Si134 1.88, Mo152 1.88, Ti100 2.23", "Si134": "N144 1.84, C135 1.86, C139 1.90, O114 1.88, Cl153 2.38", "Mo152": "O114 1.88, Cl155 2.27, Cl154 2.28, Cl157 2.30, Cl156 2.43, Cl153 2.48", "Cl153": "Si134 2.38, Mo152 2.48"}, "bader_charges_e": {"O114": -1.24, "Si134": 2.99, "Mo152": 2.23, "Cl153": -0.63}, "moments_muB": {"cell": 1.0, "Mo152": 0.8}, "gap_eV": {"r²SCAN+rVV10": 0.11, "HSE06-D3(BJ)": 1.01}, "dipole_e_Å": 0.3}, {"state": "the products on the surface", "energy_eV": -0.9, "lengths_Å": {"Si134–Cl153": 2.11, "Mo152–O114": 1.77, "Si134–O114": 3.21, "Mo152–Cl153": 2.71}, "height_of_its_Mo_above_the_undisturbed_layer's_highest_heavy_atom_Å": -0.7, "other_changes_among_the_surface's_own_bonds": "Ti67–N126 parted", "bonded_neighbours_Å": {"O114": "Mo152 1.77, Ti100 2.01", "Si134": "N144 1.78, C135 1.84, C139 1.85, Cl153 2.11", "Mo152": "O114 1.77, Cl154 2.27, Cl157 2.30, Cl155 2.33, Cl156 2.44, Cl153 2.71", "Cl153": "Si134 2.11, Mo152 2.71"}, "bader_charges_e": {"O114": -0.98, "Si134": 2.99, "Mo152": 2.23, "Cl153": -0.73}, "moments_muB": {"cell": 1.0, "Mo152": 0.79}, "gap_eV": {"r²SCAN+rVV10": 0.57, "HSE06-D3(BJ)": 1.53}, "dipole_e_Å": 0.33}], "notes_on_the_results": {"doubts": ["Its saddle wasn't followed down to the reactants and the products."]}}], "rates": {"celsius": [250, 400, 550], "gas_pressure_Pa": 10, "log10_collisions_with_a_site_per_second": [4.1, 4.1, 4.0], "the_whole_molecule": {"vibrations": "estimated", "entropy_of_adsorption_J_per_mol_K_at_400_C_and_1_bar": -188, "desorption": {"log10_prefactor_per_second_at_400_C": 17.7, "arrhenius_activation_energy_eV_at_400_C": {"r²SCAN+rVV10": 1.53, "rev-vdW-DF2": 1.26, "optB88-vdW": 1.54, "HSE06-D3(BJ)": 1.64}, "log10_rate_constant_per_second": {"r²SCAN+rVV10": [2.9, 6.2, 8.3], "rev-vdW-DF2": [5.6, 8.3, 10.0], "optB88-vdW": [2.9, 6.2, 8.3], "HSE06-D3(BJ)": [1.9, 5.5, 7.7], "spread": [3.7, 2.8, 2.3]}}, "log10_share_of_sites_taken_if_it_did_not_react": {"r²SCAN+rVV10": [0.0, -2.2, -4.3], "rev-vdW-DF2": [-1.5, -4.2, -6.0], "optB88-vdW": [0.0, -2.1, -4.2], "HSE06-D3(BJ)": [0.0, -1.4, -3.6], "spread": [1.5, 2.8, 2.4]}}, "reactions": [{"equation": "O–H* + MoCl₅ → O–MoCl₄* + HCl", "vibrations": "calculated and estimated", "over_its_transition_state_from_the_bound_molecule": {"log10_prefactor_per_second_at_400_C": 13.2, "arrhenius_activation_energy_eV_at_400_C": {"r²SCAN+rVV10": 1.06, "rev-vdW-DF2": 0.91, "optB88-vdW": 0.97, "HSE06-D3(BJ)": 1.05}, "log10_rate_constant_per_second": {"r²SCAN+rVV10": [3.0, 5.2, 6.7], "rev-vdW-DF2": [4.5, 6.4, 7.7], "optB88-vdW": [3.9, 5.9, 7.3], "HSE06-D3(BJ)": [3.1, 5.4, 6.8], "spread": [1.5, 1.2, 1.0]}}, "log10_reverse_rate_constant_per_second": {"r²SCAN+rVV10": [5.9, 7.7, 8.9], "rev-vdW-DF2": [6.5, 8.1, 9.2], "optB88-vdW": [6.0, 7.7, 8.9], "HSE06-D3(BJ)": [4.5, 6.6, 8.0], "spread": [2.0, 1.5, 1.2]}, "desorption_of_its_by_product": {"log10_rate_constant_per_second": {"r²SCAN+rVV10": [12.9, "at once", "at once"], "rev-vdW-DF2": ["at once", "at once", "at once"], "optB88-vdW": [12.8, "at once", "at once"], "HSE06-D3(BJ)": ["at once", "at once", "at once"]}}, "log10_chance_that_a_colliding_molecule_reacts_before_it_leaves": {"r²SCAN+rVV10": [-0.3, -1.0, -1.6], "rev-vdW-DF2": [-1.1, -1.9, -2.4], "optB88-vdW": [0.0, -0.4, -1.0], "HSE06-D3(BJ)": [0.0, -0.4, -0.9], "spread": [1.1, 1.5, 1.5]}, "log10_rate_per_site_per_second_if_it_were_the_only_reaction": {"r²SCAN+rVV10": [2.9, 3.0, 2.4], "rev-vdW-DF2": [3.0, 2.2, 1.7], "optB88-vdW": [3.7, 3.6, 3.0], "HSE06-D3(BJ)": [3.1, 3.7, 3.1], "spread": [0.8, 1.5, 1.4]}}, {"equation": "MoCl₅ → MoCl₄* + Cl*"}, {"equation": "O–[C₄H₁₂NSi]* + MoCl₅ → O–MoCl₄* + [C₄H₁₂NSi]Cl*, where the inhibitor's group is in square brackets", "note": "By r²SCAN+rVV10 at 250 °C its product mostly falls back, so its rate rests on the assumed further step, and would be higher if that is quicker.", "vibrations": "estimated", "over_its_transition_state_from_the_bound_molecule": {"log10_prefactor_per_second_at_400_C": 13.2, "log10_rate_constant_per_second": {"r²SCAN+rVV10": [-3.4, 0.3, 2.6], "rev-vdW-DF2": [-2.8, 0.8, 3.1], "optB88-vdW": [-3.1, 0.5, 2.8], "HSE06-D3(BJ)": [-1.8, 1.5, 3.6], "spread": [1.6, 1.2, 1.0]}}, "log10_rate_per_site_per_second_if_it_were_the_only_reaction": {"r²SCAN+rVV10": [-7.2, -7.8, -8.9], "rev-vdW-DF2": [-8.3, -9.6, -10.4], "optB88-vdW": [-6.8, -7.4, -8.6], "HSE06-D3(BJ)": [-5.2, -5.5, -7.0], "spread": [3.1, 4.1, 3.4]}}]}, "notes_on_the_results": {"doubts": ["D3's coefficients for Mo switch near these structures, by a step of about 0.09 eV for each such atom, so HSE06-D3(BJ)'s values are less sure."]}}, "notes_on_the_results": {"doubts": ["This is one patch of 1.5 nm² of one glass, whose sites differ from each other and from other patches'. It has a hollow about 5 Å deep. In r²SCAN+rVV10 its three water molecules gain 1.35, 1.05 and 0.44 eV in turn, so the last is too weakly bound to stay even in moist air, and the second would probably desorb in a hot, dry reactor."]}, "run_times": ["annealing of the layer with the learned potential PET-MAD and D3(BJ), 2 runs (151 to 168 atoms): 667 to 704 s each on 16 vCPUs (AMD EPYC).", "search for the precursor's poses on the layer with the learned potential PET-MAD and D3(BJ), 2 runs (157 to 174 atoms): 524 to 582 s each on 16 vCPUs (AMD EPYC).", "search for the precursor's reaction in the layer with the learned potential PET-MAD and D3(BJ), 6 runs (157 to 174 atoms): 1,742 to 2,680 s each on 16 vCPUs (AMD EPYC).", "r²SCAN+rVV10 relaxation of a molecule in the DFT code, with the learned potential PET-MAD choosing the steps, 2 runs (2 to 6 atoms): 15 to 104 s each on 8 vCPUs (AMD EPYC).", "r²SCAN+rVV10 single point of a molecule in the DFT code, with a search for lower electronic states, 2 runs (2 to 6 atoms): 16 to 59 s each on 8 vCPUs (AMD EPYC).", "r²SCAN+rVV10 relaxation, with the learned potential PET-MAD choosing the steps, 19 runs (151 to 174 atoms): 42 to 1,102 s each on 16 vCPUs (AMD EPYC, Intel Xeon).", "anneals by molecular dynamics, and relaxations with a learned potential, and not DFT, 12 runs (157 to 174 atoms): 67 to 184 s each on one shared H100.", "r²SCAN+rVV10 single point, with a search for lower electronic states, 19 runs (151 to 174 atoms): 128 to 1,232 s each on 16 vCPUs (AMD EPYC, Intel Xeon).", "r²SCAN+rVV10 search for a saddle in the DFT code, with the learned potential PET-MAD choosing the steps, 8 runs (157 to 174 atoms): 475 to 2,550 s each on 16 vCPUs (AMD EPYC, Intel Xeon).", "rev-vdW-DF2 single point, with a search for lower electronic states, 3 runs (151 to 168 atoms): 63 to 127 s each on 16 vCPUs (AMD EPYC).", "optB88-vdW single point, with a search for lower electronic states, 3 runs (151 to 168 atoms): 59 to 115 s each on 16 vCPUs (AMD EPYC).", "HSE06-D3(BJ) single point, with a search for lower electronic states, 2 runs (151 to 168 atoms): 23 to 24 s each on one H100.", "rev-vdW-DF2 single point of a molecule in the DFT code, with a search for lower electronic states, 2 runs (2 to 6 atoms): 15 to 35 s each on 8 vCPUs (AMD EPYC).", "optB88-vdW single point of a molecule in the DFT code, with a search for lower electronic states, 2 runs (2 to 6 atoms): 11 to 36 s each on 8 vCPUs (AMD EPYC).", "HSE06-D3(BJ) single point of a molecule in the DFT code, with a search for lower electronic states (6 atoms): 16 s on one H200.", "HSE06-D3(BJ) single point of a molecule in the DFT code, with a search for lower electronic states (2 atoms): 14 s on 8 vCPUs (AMD EPYC).", "rev-vdW-DF2 single points on 8 structures in the DFT code, with a search for lower electronic states, 2 runs (157 to 174 atoms): 2,372 to 3,798 s each on 16 vCPUs (AMD EPYC, Intel Xeon).", "optB88-vdW single points on 8 structures in the DFT code, with a search for lower electronic states, 2 runs (157 to 174 atoms): 2,148 to 3,715 s each on 16 vCPUs (Intel Xeon).", "HSE06-D3(BJ) single points on 8 structures in the DFT code, with a search for lower electronic states, 2 runs (157 to 174 atoms): 202 to 249 s each on one H100.", "r²SCAN+rVV10 force constants by finite differences in the DFT code, 4 runs (151 to 174 atoms): 222 to 5,795 s each on 16 vCPUs (AMD EPYC, Intel Xeon).", "r²SCAN+rVV10 force constants by finite differences in the DFT code (6 atoms): 446 s on 8 vCPUs (AMD EPYC).", "HSE06-D3(BJ) single point, with a search for lower electronic states (151 atoms): 20 s on one H200."]}